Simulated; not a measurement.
{"formula": "GaPO4", "space_group": "P3_121", "property": "point defect", "of": {"defect": "C on O's site", "site": ["O", "6c", 0.1343, 0.7259, 0.7951]}, "method": {"name": "r²SCAN supercell at one k-point, searched from several starting structures in PBEsol, corrected for its size, and set against HSE06's band edges", "program": "VASP 6.6.1, with our DFT code for the band edges and the permittivity, and pydefect 0.10.1 for the correction", "known_error": "Twenty-four acceptors' levels were 0.26 eV from measured ones on average, and mostly too deep; formation energies were 0.5 eV off for Schottky and Frenkel pairs, nearly all in halides, and a like calculation of neutral oxygen vacancies was 0.8 eV off."}, "notes": ["The remaining notes are on the crystal's structure and ground state.", "The gap in r²SCAN is typically 20 to 30% too narrow, by our tests."], "caution": "Some of these results are doubtful; see the notes after them.", "structure": {"cell": {"a": 4.904, "c": 11.082}, "sites": [["Ga", "3a", 0.4561, 0, "1/3"], ["P", "3b", 0.4559, 0, "5/6"], ["O", "6c", 0.0886, 0.6808, 0.2746], ["O", "6c", 0.1343, 0.7259, 0.7951]], "relaxed_in": "r²SCAN", "starting_structure": "a measured one from the Crystallography Open Database"}, "values": {"stable_charges": null, "transition_levels": null, "formation_energy_with_fermi_level_at_valence_band_top_eV": null, "formation_energy_with_fermi_level_in_mid_gap_eV": null}, "ground_state": {"method": "r²SCAN", "program": "our DFT code", "energy_above_hull_meV_per_atom": 0, "magnetic_order": "none"}, "notes_on_the_results": {"notes": ["Charges from +4 to −2 were calculated, in a supercell of 72 atoms whose images lie 9.8 Å apart. There, at one mean-value k-point, away from Γ, VASP relaxed 25 defect structures with PBEsol, and then, with r²SCAN, the best at each charge that the defect held. A relaxation stops, often at its first step in the second functional, once it is predicted to gain under 4 meV more in the first or 8 meV in the second, and that gain is counted. One that runs out of steps may have up to 50 meV left. The size correction (after Kumagai and Oba) uses a static permittivity of 5.5 to 5.6 by axis. Of two sites it is on the one that is lowest at a charge of −2, by 0.55 eV in PBEsol. Its other charges were started only there, and on another site its levels may differ.", "The band edges are HSE06's, by our DFT code, 6.7 eV apart. Aligned by the mean electrostatic potential, HSE06's valence-band top lies 0.86 eV below r²SCAN's, and its conduction-band bottom 0.43 eV above r²SCAN's, whose gap is 5.39 eV with the supercell's settings. Unless it is said below, a deep level stays put while those edges move, so its depth changes by that edge's shift.", "The defect's levels aren't settled, since at a charge of +4 the whole cell rearranged. Started from the same rearrangement, the perfect supercell gains nothing that matters in PBEsol, so the rearrangement is the defect's own, and reaches too far for this cell.", "The study goes on without counting those runs of the defect, so none of the numbers below is settled. As the Fermi level rises through the gap, the defect's charge goes from +4 to +2, then +1, then −1, then −2. (+4/+2) lies 1.38 eV above the valence-band top and 5.30 eV below the conduction-band bottom. It takes more than one electron at once, but there the charge +3 lies 0.04 eV higher, so near that a negative U isn't shown. (+2/+1) lies 2.39 eV above the valence-band top and 4.30 eV below the conduction-band bottom. (+1/−1) lies 2.65 eV above the valence-band top and 4.04 eV below the conduction-band bottom. It takes more than one electron at once (negative U), and there the charge 0 lies 0.23 eV higher. (−1/−2) lies 4.85 eV above the valence-band top and 1.84 eV below the conduction-band bottom.", "At a charge of −2, it has 1 P at 1.65 Å and 2 Ga at 1.85 to 1.88 Å, where O had 1 P at 1.53 Å and 1 Ga at 1.83 Å, and lies 0.3 Å off the site, and one Ga atom has moved 1.3 Å towards the defect's site. At a charge of −1, with one unpaired electron and 75% of the atoms' spin on one C, it has 1 P at 1.73 Å and 2 Ga at 1.93 to 1.97 Å, where O had 1 P at 1.53 Å and 1 Ga at 1.83 Å, and lies 0.3 Å off the site, and one Ga atom has moved 1.1 Å towards the defect's site. At a charge of +1, with one unpaired electron and 73% of the atoms' spin on one C, it has 1 O at 1.54 Å, 1 P at 1.69 Å and 1 Ga at 1.97 Å, where O had 1 P at 1.53 Å and 1 Ga at 1.83 Å, and lies 0.9 Å off the site. At a charge of +2, it has 1 O at 1.20 Å and 1 Ga at 2.00 Å, where O had 1 P at 1.53 Å and 1 Ga at 1.83 Å (of which 1 P is now 1.92 Å away), and lies 0.4 Å off the site, and one P atom has moved 1.4 Å off its site. At a charge of +4, it has 1 O at 1.12 Å, where O had 1 P at 1.53 Å and 1 Ga at 1.83 Å (of which 1 Ga is now 3.66 Å away and 1 P is now 1.85 Å away), and lies 0.7 Å off the site, and one O atom has moved 2.8 Å off its site.", "Formation energy, not settled: 4.38 eV with the Fermi level in mid-gap (−2.73 eV at the valence-band top and −0.80 eV at the conduction-band bottom), under the conditions of growth that favour the defect most, with chemical potentials, counted from the elements at 0 K, of 0.00 eV for C and −3.21 eV for O, in equilibrium with elemental C and solid GaP from the Materials Project. Where the energy is below zero, the defect would form until it had moved the Fermi level.", "At a charge of +1 the defect can capture an electron from the conduction-band bottom, which frees 3.80 eV. Its luminescence isn't settled, since its levels aren't, so these numbers are only for information. The atoms then move, by 9.2 amu^½ Å in mass-weighted distance, and give 2.17 eV to phonons, so the emission peaks at 1.63 eV. Of that relaxation, 0.41 eV is the correction for the cell's size, mostly for the ions' polarisation beyond it. The motion and its forces are only those within the cell. By the forces that set off that motion, the phonons' mean energy is 67 meV, and so the Huang–Rhys factor is 32. That makes the band 0.90 eV wide at half its height in the cold, and 0.97 eV at 300 K. The two states' parabolas cross 0.31 eV up, which is the classical barrier to capture without light. Any error in HSE06's gap passes into these energies. This capture is at the level (+1/0), 2.88 eV above the valence-band top and 3.80 eV below the conduction-band bottom. That isn't among the levels above, since the state at a charge of 0 misses being stable by 0.23 eV where it comes nearest. In that state, it has 1 P at 1.78 Å and 1 Ga at 2.02 Å, where O had 1 P at 1.53 Å and 1 Ga at 1.83 Å, and lies 0.5 Å off the site.", "At a charge of +4 and 0 at least one starting structure didn't settle, or rearranged the whole cell, and is left out.", "These further numbers aren't settled. Another state at a charge of +4 isn't counted, since the whole cell rearranged. If it is counted, then by r²SCAN's own states, at +4, +3, +2, +1, 0, −1 and −2, (+4/+2) lies 1.90 eV above the valence-band top.", "No charge more positive than +4 was calculated, though it may reach one, so a level may be missing, and the formation energy too high. Only the nearest neighbours are listed, so longer bonds may be left out."]}, "run_times": {"this_property": ["Our DFT code, r²SCAN single point (18 atoms, 50 k-points): 16 s on 4 vCPUs (Intel Xeon).", "Our DFT code, HSE06 single point with band energies (18 atoms, 36 k-points, bands at 1 k-point): 44 s on 16 vCPUs (AMD EPYC).", "Our DFT code, r²SCAN single point with band energies (18 atoms, 108 k-points, bands at 4 k-points): 16 s on 4 vCPUs (AMD EPYC).", "Our DFT code, r²SCAN DFPT Γ-point phonons, permittivity and Born charges with their ground state (18 atoms, 50 k-points, further k-points of its own for the field's response): 2.3 min on 4 vCPUs (Intel Xeon Platinum 8259CL).", "pydefect, finite-size charge corrections, 32 runs: 2 to 4 s each on 4 vCPUs, summing to 74 s.", "Its runs, timed or not, include those on the perfect crystal, and any on an element, but not those behind its hull of competing phases."]}}